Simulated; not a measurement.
{"formula": "Ca2Rh3As4", "space_group": "Fmmm", "property": "Bader charges", "method": {"name": "r²SCAN, with Bader's analysis of the density", "program": "our DFT code", "known_error": "In our tests on over 100 crystals, our DFT code's and VASP's mean charges of an element differed by 0.01 e in the median, and by about 0.3 e at most, in perchlorates, where our DFT code's match a calculation with all the electrons."}, "notes": ["Sites are numbered by element in the order of the structure's list, and are given only where an element's atoms differ by 0.05 e or more.", "A Bader charge is not an oxidation state: in a salt it's usually smaller, and in an alloy it also counts how the atoms share the space.", "Our own script averages the atoms' charges, and gives any maximum of the density on a bond between two like atoms of a non-metal or metalloid to those atoms.", "Electrons between the atoms, as in an electride, count as an atom's unless the density has a maximum there."], "caution": "The crystal's structure or ground state is in some doubt; see the notes after the results.", "values": {"mean_charges_e": {"Ca": 1.45, "Rh": -0.43, "As": -0.4}, "charges_of_unlike_sites_e": {"Rh1": -0.49, "Rh2": -0.39}, "mean_basin_volumes_Å3": {"Ca": 13.9, "Rh": 18.7, "As": 22.6}}, "structure": {"cell": {"a": 5.627, "b": 9.96, "c": 12.436}, "sites": [["Ca", "8i", 0, 0, 0.3617], ["Rh", "4a", 0, 0, 0], ["Rh", "8e", 0.25, 0.25, 0], ["As", "16m", 0, 0.1612, 0.1478]], "relaxed_in": "r²SCAN", "starting_structure": "a calculated one from the Alexandria database"}, "ground_state": {"method": "r²SCAN", "program": "our DFT code", "energy_above_hull_meV_per_atom": 127, "magnetic_order": "ferromagnetic", "kind_of_order_is_decided_in_this_method": false}, "notes_on_the_results": {"notes": ["The remaining notes are on the crystal's structure and ground state.", "The magnetic order is undecided, since the lowest states are too close to rank with confidence. DFT often gives a metal weak moments that the real one lacks, so this one's may not be real."]}, "run_times": {"this_property": ["Our DFT code, r²SCAN single point with Bader charges (9 atoms, 500 k-points, spin-polarised): 26 s on 16 vCPUs (AMD EPYC)."]}}